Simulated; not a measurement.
{"formula": "Cu8TeS4", "space_group": "Cm", "property": "orbital make-up of the electronic states", "method": {"name": "r²SCAN, with Löwdin's projections of the states", "program": "our DFT code", "known_error": "In our tests on 61 crystals, our DFT code and VASP agreed within 0.05 eV on a centre and 1 point on a share nine times in ten, but another choice of orbitals often changes a share by 10 to 60% of itself, and typically moves a centre by 0.1 eV, or by 0.3 for an early metal's d and 0.7 for a metal's p."}, "notes": ["Our DFT code projects the states on free atoms' orbitals, made orthogonal by Löwdin's method, and our own script averages over energy, so counts and shares are approximate.", "A shell's centre is the mean energy of the middle 80% of its filled states, over all its element's atoms, and its marks are the means around their 10% and 90% points. Its count includes its share of the bonds, so a formally empty shell has one too.", "Energies are from the Fermi level, and states are counted down to −12 eV, or −17 for Te 5s, Te 5p and S 3p. A shell may have gaps between its marks, so its centre is a mean and needn't be a level. Weight in a distant band can pull a mark far out, and the centre too.", "Densities of states are of both spins, and are converged to about 5%, except beside narrow peaks and in dips. Those at the Fermi level are averaged over about 0.1 eV, so beside a steep edge they take in its tail.", "The rest of the states lies in shells that aren't named, such as most elements' outer s, or in no orbital, as between the atoms. Most metals' empty p shells aren't projected on, so their neighbours' counts and shares take in part of that weight.", "These states are calculated without spin–orbit coupling, which would split Te 5p."], "caution": "The crystal's structure or ground state is in some doubt; see the notes after the results.", "structure": {"cell": {"a": 15.411, "b": 3.754, "c": 11.093, "beta": 133.35}, "sites": [["Cu", "2a", 0, 0, 0], ["Cu", "2a", -0.0029, 0, 0.6017], ["Cu", "2a", 0.1556, 0, 0.4131], ["Cu", "2a", 0.3844, 0, 0.6342], ["Cu", "2a", 0.3961, 0, 0.0301], ["Cu", "2a", 0.6186, 0, 0.8369], ["Cu", "2a", 0.6149, 0, 0.6094], ["Cu", "2a", 0.7782, 0, 0.4091], ["Te", "2a", 0.3719, 0, 0.3684], ["S", "2a", 0.1961, 0, 0.8194], ["S", "2a", 0.52, 0, 0.9134], ["S", "2a", 0.7367, 0, 0.5663], ["S", "2a", 0.9719, 0, 0.1711]], "relaxed_in": "r²SCAN", "starting_structure": "a calculated one from the Alexandria database"}, "values": {"filled_shells": {"Cu 3d": {"electrons_per_atom": 9.7, "centre_eV": -2.54, "lower_mark_eV": -4.3, "upper_mark_eV": -1.3}, "Te 5s": {"electrons_per_atom": 1.9, "centre_eV": -11.72, "lower_mark_eV": -12.5, "upper_mark_eV": -6.0}, "Te 5p": {"electrons_per_atom": 4.5, "centre_eV": -3.41, "lower_mark_eV": -5.9, "upper_mark_eV": -0.6}, "S 3p": {"electrons_per_atom": 4.9, "centre_eV": -3.9, "lower_mark_eV": -6.2, "upper_mark_eV": -0.6}}, "states_at_the_fermi_level_per_eV_per_atom": 0.41, "mean_states_per_eV_per_atom_in_ranges_from_the_fermi_level": {"−1.5 to 0 eV": 0.85, "−0.3 to 0 eV": 0.52, "0 to 0.3 eV": 0.28, "0 to 1.5 eV": 0.1}, "shares_at_the_fermi_level_percent": {"Cu 3d": 44, "S 3p": 42, "Te 5p": 8, "the rest": 6}, "states_at_the_fermi_level_per_eV_per_atom_of_its_element": {"Cu 3d": 0.29, "Te 5s": 0.012, "Te 5p": 0.41, "S 3p": 0.56}}, "ground_state": {"method": "r²SCAN", "program": "our DFT code", "energy_above_hull_meV_per_atom": 75, "magnetic_order": "none"}, "notes_on_the_results": {"notes": ["Within 1.5 eV of the Fermi level the density of states, per eV and atom and averaged over about 0.1 eV, is highest (1.10) at −1.30 eV. Unaveraged, it is under 0.002, as in a gap or a very light band, from about +1.08 to +1.28 eV.", "The remaining notes are on the crystal's structure and ground state.", "Started from a learned potential's guess instead, DFT relaxes the crystal into another form, with space group Cm and 16.87 Å³ per atom, which is 9 meV per atom lower.", "Another structure of this formula, one from Alexandria in space group Cm too but with its atoms arranged differently, lies 8 meV per atom below the crystal."]}, "run_times": {"this_property": ["Our DFT code, r²SCAN single point with density of states (13 atoms, 10×10×10 k-mesh, 18×18×18 k-mesh for the density of states): 18 min on 16 vCPUs (Intel Xeon)."]}}